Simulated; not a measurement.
{"formula": "Ba5SnTe6", "space_group": "C2/m", "property": "large polarons", "method": {"name": "r²SCAN+rVV10, by Fröhlich's model and Feynman's solution of it, from the band masses, the Born charges and the vibrations at Γ, with the response to a field in r²SCAN", "program": "dft", "known_error": "In our tests on six simple semiconductors and halides, the electrons' coupling lay within 20% of the value that follows from measurements in five (listed by Devreese, arXiv:cond-mat/0004497) and was half of it in CuCl (whose measured phonon we took from memory), and holes, edges of d or f bands and compounds of Pb, Bi or Po weren't tested."}, "notes": ["Spin–orbit coupling is left out. Where an edge is made of the levels of Sn or Te, other than s levels, it can change that carrier's mass severalfold, and the other values change with the mass.", "Masses are in electron masses, at the polar phonons' energy from each band edge, and α is the Fröhlich coupling. The model leaves out short-range forces, which can trap a carrier whatever its α.", "Here k is in the reciprocal vectors of the cell that is given.", "The remaining notes are on the crystal's structure and ground state.", "The gap in r²SCAN+rVV10 is typically 20 to 30% too narrow, by our tests.", "With spin–orbit coupling a gap in r²SCAN+rVV10 is usually too narrow, so it needn't be nearer the real one than the gap without."], "caution": "Some of these results are doubtful; see the notes after them.", "structure": {"cell": {"a": 8.472, "b": 14.67, "c": 8.472, "beta": 109.51}, "sites": [["Ba", "2a", 0, 0, 0], ["Ba", "4g", 0, 0.3315, 0], ["Ba", "4h", 0, 0.1661, 0.5], ["Sn", "2d", 0, 0.5, 0.5], ["Te", "4i", 0.2618, 0, 0.7429], ["Te", "8j", 0.2403, 0.34, 0.7414]], "relaxed_in": "r²SCAN+rVV10", "starting_structure": "a calculated one from the Alexandria database"}, "values": {"electron_frohlich_coupling": null, "electron_polaron_binding_meV": null, "electron_polaron_mass_m_e": null, "hole_frohlich_coupling": null, "hole_polaron_binding_meV": null, "hole_polaron_mass_m_e": null, "mean_longitudinal_polar_phonon_meV": 13}, "ground_state": {"method": "r²SCAN+rVV10", "program": "dft", "energy_above_hull_meV_per_atom": 37, "magnetic_order": "none"}, "notes_on_the_results": {"notes": ["ε∞ is 6.55 and ε₀ is 28.5, and 1/ε∞ − 1/ε₀, as a mean over directions, is 0.117. The longitudinal polar modes that screen most lie between 7 and 18 meV.", "Electrons, at the zone-boundary point k = (0.5, 0.5, −0.5): the conductivity mass is 0.40, and α uses ⟨√m⟩² = 0.45. Summed over the polar modes, α is 2.57, and with a mean phonon of 13 meV the length √(ħ/2mω) is 25.5 Å. The polaron is bound by 35.0 meV, and its mass is 0.73. With the band's anisotropy, the coupling is taken to add to the polaron's mass as α = 2.89 would in a round band. By direction and band, the masses run from about 0.29 to 1.3 or more, so one mass stands for them only roughly. None of these numbers for the electrons counts as a value, since in r²SCAN+rVV10 another valley at the zone-boundary point k = (0, 1, 0), or a flat stretch of the band, lies within 0.05 eV of their edge, and the model leaves that out.", "Holes, at the zone-boundary point k = (0, 0, 0.5): the conductivity mass is 2.7, and α uses ⟨√m⟩² = 3.0. Summed over the polar modes, α is 6.64, and with a mean phonon of 13 meV the length √(ħ/2mω) is 9.8 Å. The polaron is bound by 100 meV, and its mass is 57. With the band's anisotropy, the coupling is taken to add to the polaron's mass as α = 7.46 would in a round band. By direction and band, the masses run from about 1.5 to 6.1 or more, so one mass stands for them only roughly. The polaron's binding and mass are unsure, since so strongly coupled a carrier may well trap itself and hop, which a large polaron's model doesn't describe. None of these numbers for the holes counts as a value, since in r²SCAN+rVV10 another valley at a point near k = (0.42, 0, 0.02), or a flat stretch of the band, lies within 0.05 eV of their edge, and the model leaves that out."]}, "run_times": {"this_property": ["r²SCAN+rVV10 finite-difference Γ-point phonons with their ground state (12 atoms, 32 k-points): 2.4 min on 16 vCPUs (Intel Xeon).", "r²SCAN DFPT permittivity and Born charges with their ground state (12 atoms, 32 k-points, further k-points of its own for the field's response): 38 s on 16 vCPUs (AMD EPYC).", "r²SCAN+rVV10 single point with band energies, 2 runs (12 atoms, 3×3×3 k-mesh): 35 s (bands at 105 k-points) and 36 s (bands at 189 k-points) on 16 vCPUs (Intel Xeon).", "r²SCAN+rVV10 single point with band energies, 3 runs (12 atoms, 3×3×3 k-mesh): from 31 s to 37 s (both of those: bands at 5 k-points) on 4 vCPUs (Intel Xeon), summing to 1.7 min.", "Together these used 74 vCPU-minutes."]}}